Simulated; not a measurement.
{"material": "amorphous SiO₂/largely crystalline HfO₂ with an oxide layer of 75% Ga and 25% W", "family": "dipole layers between amorphous silica and largely crystalline hafnia", "design": {"dopant": "W", "codopant": "Ga", "share": 75}, "added_cations_1e14_per_cm2": {"Ga": 5.44, "W": 1.81}, "method": "Learned potentials made this structure. NEP89 quenched the two films, and PET-MAD relaxed them, and then, with every mass set to 25 u, melted the middle of the stack at 5000 K, held it at 3200 K for 4.5 ps, cooled it to 1400 K in 9 ps and then to 100 K, and relaxed it. r²SCAN at 500 eV (PAW, Γ point, dipole correction) then relaxed it for up to 12 steps, towards 0.12 eV/Å. Atoms tagged 0 stayed where the potentials put them, and those tagged 2 moved as one body. The undoped stacks' and crystalline oxides' values were calculated beforehand in the DFT code, with the same PAW files. A threshold shift is the vacuum step of a blank, which is the same stack with a layer of HfO₂, less this stack's.", "check_against_measurements": "This method missed its check: for six elements, differences between mean shifts were 0.32 V off, where 0.25 was allowed and predicting no change gives 0.44. That supports a large change's direction, and not its size. The other quantities are unchecked. No measured shift was compared for Ga. No measured shift was compared for W.", "limits": "There is no silicon channel, gate metal or fixed charge, and the layer was put at the interface by hand. The potentials have no explicit long-range electrostatics. PET-MAD's energies favour large dipoles more than r²SCAN's do, so it probably exaggerates differences between layers. The slab's free faces can set its gap. The melt's height is fixed by an assumed volume for each oxide, which the added thickness mostly repeats.", "note": "This is one small glass. Its step scatters from glass to glass by 0.6 to 1.2 V, depending on the layer, so only the mean of many is a prediction. A state's shares are as the DFT code divides it among the atoms, and another division would give other shares.", "zero_of_the_shifts": "The blank only adds HfO₂ to HfO₂, which should shift nothing, yet its vacuum step lies 0.26 ± 0.05 V from that of the stack with no layer, for an unknown cause. So the zero of these shifts is unsure by about that much, and those from the blank were mostly more negative than the measured ones.", "threshold_shift_of_all_cells_V": {"mean": 0.185, "standard_error": 0.071, "cells": 127, "mean_from_the_stack_with_no_layer": 0.453}, "r2SCAN": {"vacuum_step_hafnia_less_silica_eV": -2.548, "slab_gap_eV": 2.606, "highest_filled_state_shares": {"Si": 0.02, "O": 0.96, "Hf": 0.02, "Ga": 0.0, "W": 0.0}, "lowest_empty_state_shares": {"Si": 0.0, "O": 0.39, "Hf": 0.06, "Ga": 0.0, "W": 0.54}, "threshold_shift_V": 0.635, "largest_force_left_eV_per_angstrom": 0.115, "dopants": {"Ga": {"effective_coordination_number": 3.88, "oxygen_bond_angstrom": 1.858, "share_of_its_oxygens_on_Si": 0.44, "share_of_its_oxygens_on_Hf": 0.56}, "W": {"effective_coordination_number": 4.55, "oxygen_bond_angstrom": 1.844, "share_of_its_oxygens_on_Si": 0.0, "share_of_its_oxygens_on_Hf": 0.8}}, "Si_O_Si_bridges": 42, "oxygens_on_one_Si": 12, "O_O_bonds": 0}, "structure_from_the_learned_potentials": {"cell_angstrom": [10.5, 10.5, 29.0], "elements": "Si Si O O O O Si Si O Si Si Si O O Si O O O O O Si Si Si O Si Si O O Si Si O Si O O O O O Si Si O O O O O O O O O O O Si O Si O O O Si O O O Si O O O O O O O O Si Si O O O O O O O O Hf Hf O Hf Hf O O Hf O O Hf Hf O O O Hf O O O O O O O Hf O O Hf Hf Hf Hf O O Hf Hf O O O Hf Hf O O O O O O Hf O O Hf Hf O O O O Hf O O Hf O O O Hf O Hf O O O O O Ga O O Ga W O O O O O O O O W Ga O Ga Ga Ga", "tags": "01010001011101111101010101100000111011110001101110110101101000011001101012222211222222211221121212121111111222211221222111212212121221111122111111111111111111111111111", "positions_angstrom": [[0.085, 1.847, 6.29], [0.976, 8.042, 9.263], [5.733, 1.923, 8.952], [2.36, 0.613, 10.56], [9.48, 2.924, 5.659], [9.494, 8.159, 6.23], [8.336, 3.964, 6.285], [1.598, 10.055, 11.549], [6.788, 7.422, 6.0], [2.808, 2.13, 10.977], [6.864, 1.954, 10.122], [4.013, 8.924, 13.225], [6.843, 3.628, 5.711], [5.493, 5.681, 10.858], [5.263, 7.262, 11.148], [1.384, 2.705, 11.434], [6.662, 7.792, 11.751], [2.543, 8.52, 17.624], [8.656, 5.58, 6.181], [8.918, 7.377, 13.306], [0.212, 9.227, 6.581], [0.063, 3.614, 11.384], [4.4, 2.756, 8.557], [9.451, 3.084, 12.43], [8.275, 7.118, 6.662], [8.845, 6.988, 9.706], [1.094, 8.815, 10.667], [4.267, 8.167, 5.218], [3.259, 9.254, 5.969], [3.869, 7.798, 8.337], [1.657, 8.867, 5.857], [5.261, 3.991, 5.972], [6.873, 1.396, 13.888], [8.875, 8.237, 10.741], [1.752, 6.687, 13.528], [4.216, 2.88, 5.347], [4.277, 7.531, 12.418], [6.647, 0.251, 12.761], [8.153, 8.276, 12.203], [3.47, 3.073, 9.826], [1.594, 2.156, 5.741], [10.28, 0.24, 6.094], [2.362, 7.375, 8.765], [4.734, 7.926, 9.741], [2.72, 9.514, 12.54], [8.092, 7.309, 8.282], [8.331, 1.646, 9.473], [3.872, 2.116, 12.187], [6.856, 3.453, 10.698], [3.715, 9.208, 7.539], [6.914, 4.957, 11.225], [0.409, 0.16, 12.534], [5.203, 6.975, 5.898], [8.133, 5.731, 10.452], [8.313, 3.641, 7.866], [2.177, 0.941, 14.202], [0.624, 0.561, 14.116], [0.012, 2.103, 7.891], [10.416, 6.811, 9.319], [4.516, 6.73, 7.337], [3.172, 1.799, 6.018], [5.078, 5.465, 5.272], [3.427, 1.845, 7.629], [0.625, 5.068, 11.854], [10.002, 3.662, 9.884], [3.462, 0.288, 5.461], [4.916, 3.97, 7.584], [10.43, 1.916, 14.881], [6.503, 0.897, 11.28], [9.313, 2.744, 8.76], [1.296, 5.176, 13.324], [0.502, 9.185, 8.199], [10.448, 4.992, 14.383], [4.307, 4.314, 21.969], [1.831, 2.559, 23.726], [4.64, 6.064, 23.78], [9.889, 2.557, 23.781], [1.831, 6.062, 23.727], [5.677, 2.766, 20.027], [1.766, 4.292, 19.678], [3.197, 9.561, 22.254], [7.08, 9.563, 23.725], [5.785, 7.81, 23.355], [0.533, 4.306, 23.356], [4.307, 0.812, 21.97], [1.779, 7.812, 21.768], [0.532, 7.808, 23.355], [8.66, 6.544, 16.306], [7.6, 4.606, 18.254], [0.535, 0.807, 23.356], [8.448, 9.56, 22.253], [2.706, 2.757, 15.987], [3.348, 6.075, 16.022], [9.559, 0.808, 21.968], [6.27, 1.155, 19.274], [7.03, 7.808, 21.768], [9.487, 10.345, 17.564], [1.831, 9.559, 23.726], [3.177, 9.464, 20.183], [7.081, 6.063, 23.728], [0.676, 1.879, 18.931], [4.776, 4.585, 18.307], [6.179, 4.655, 19.645], [4.56, 0.852, 15.457], [1.94, 4.102, 17.727], [1.934, 7.958, 19.533], [3.708, 4.374, 16.696], [3.196, 6.063, 22.254], [5.782, 0.81, 23.356], [4.639, 9.56, 23.78], [7.077, 2.559, 23.725], [3.889, 9.936, 16.713], [0.962, 2.387, 16.897], [9.89, 6.058, 23.778], [1.78, 4.31, 21.77], [5.656, 6.734, 19.78], [8.446, 2.557, 22.254], [8.447, 6.058, 22.253], [4.637, 2.564, 23.782], [0.859, 9.793, 19.46], [2.893, 2.572, 20.144], [5.962, 9.531, 19.677], [9.557, 4.306, 21.97], [8.186, 1.787, 19.577], [3.197, 2.563, 22.253], [7.029, 0.81, 21.769], [7.85, 3.616, 15.236], [5.782, 4.312, 23.357], [0.562, 9.206, 17.01], [7.027, 4.312, 21.77], [10.442, 4.9, 19.453], [1.78, 0.813, 21.769], [9.558, 7.809, 21.966], [9.288, 6.047, 18.407], [0.304, 9.878, 15.144], [2.673, 6.075, 20.021], [9.659, 0.431, 19.376], [9.843, 3.513, 17.029], [4.308, 7.812, 21.967], [9.889, 9.558, 23.78], [2.461, 0.727, 19.387], [0.652, 7.467, 15.836], [3.448, 2.374, 14.095], [8.45, 9.37, 20.165], [1.94, 0.419, 17.211], [7.661, 7.759, 18.124], [5.466, 8.574, 16.92], [0.164, 7.536, 18.493], [6.481, 4.661, 14.458], [7.95, 9.794, 12.719], [6.82, 1.858, 17.229], [6.142, 1.772, 15.488], [6.904, 8.036, 19.805], [4.347, 0.622, 18.338], [8.193, 6.346, 20.127], [6.157, 6.27, 15.338], [7.524, 8.812, 15.229], [3.57, 8.698, 14.827], [7.09, 4.95, 12.828], [2.392, 4.057, 13.697], [5.136, 3.513, 15.131], [6.918, 7.63, 16.27], [9.421, 3.366, 14.209], [5.295, 9.898, 13.127], [9.789, 6.769, 14.77], [8.087, 3.23, 17.12], [2.369, 7.258, 15.128]]}, "structure_after_r2SCAN": {"cell_angstrom": [10.5, 10.5, 29.0], "elements": "Si Si O O O O Si Si O Si Si Si O O Si O O O O O Si Si Si O Si Si O O Si Si O Si O O O O O Si Si O O O O O O O O O O O Si O Si O O O Si O O O Si O O O O O O O O Si Si O O O O O O O O Hf Hf O Hf Hf O O Hf O O Hf Hf O O O Hf O O O O O O O Hf O O Hf Hf Hf Hf O O Hf Hf O O O Hf Hf O O O O O O Hf O O Hf Hf O O O O Hf O O Hf O O O Hf O Hf O O O O O Ga O O Ga W O O O O O O O O W Ga O Ga Ga Ga", "tags": "01010001011101111101010101100000111011110001101110110101101000011001101012222211222222211221121212121111111222211221222111212212121221111122111111111111111111111111111", "positions_angstrom": [[0.085, 1.847, 6.29], [1.001, 8.077, 9.27], [5.733, 1.923, 8.952], [2.245, 0.836, 10.383], [9.48, 2.924, 5.659], [9.494, 8.159, 6.23], [8.336, 3.964, 6.285], [1.617, 10.239, 11.412], [6.788, 7.422, 6.0], [2.769, 2.29, 10.909], [6.856, 2.052, 10.111], [4.041, 9.189, 13.135], [6.843, 3.628, 5.711], [5.496, 5.802, 10.971], [5.256, 7.395, 11.16], [1.409, 2.914, 11.485], [6.649, 7.983, 11.705], [2.472, 8.921, 17.433], [8.656, 5.58, 6.181], [8.88, 7.56, 13.213], [0.212, 9.227, 6.581], [0.05, 3.765, 11.331], [4.4, 2.756, 8.557], [9.416, 3.236, 12.348], [8.275, 7.118, 6.662], [8.866, 7.06, 9.686], [1.16, 8.906, 10.649], [4.267, 8.167, 5.218], [3.259, 9.254, 5.969], [3.869, 7.798, 8.337], [1.657, 8.867, 5.857], [5.261, 3.991, 5.972], [7.008, 1.564, 13.872], [8.866, 8.372, 10.642], [1.529, 6.992, 13.445], [4.216, 2.88, 5.347], [4.27, 7.736, 12.426], [6.715, 0.428, 12.756], [8.155, 8.463, 12.096], [3.468, 3.214, 9.78], [1.594, 2.156, 5.741], [10.28, 0.24, 6.094], [2.362, 7.375, 8.765], [4.724, 7.979, 9.735], [2.872, 9.868, 12.327], [8.092, 7.309, 8.282], [8.336, 1.69, 9.526], [3.836, 2.233, 12.12], [6.822, 3.581, 10.613], [3.715, 9.208, 7.539], [6.934, 5.058, 11.202], [0.446, 0.353, 12.411], [5.203, 6.975, 5.898], [8.153, 5.83, 10.46], [8.313, 3.641, 7.866], [2.143, 1.212, 14.145], [0.596, 0.835, 13.972], [0.012, 2.103, 7.891], [10.44, 6.852, 9.364], [4.516, 6.73, 7.337], [3.172, 1.799, 6.018], [5.078, 5.465, 5.272], [3.427, 1.845, 7.629], [0.561, 5.246, 11.776], [10.032, 3.717, 9.823], [3.462, 0.288, 5.461], [4.916, 3.97, 7.584], [10.392, 2.199, 14.735], [6.448, 1.068, 11.305], [9.313, 2.744, 8.76], [1.208, 5.435, 13.243], [0.502, 9.185, 8.199], [10.37, 5.21, 14.304], [4.211, 4.778, 21.731], [1.734, 3.022, 23.488], [4.543, 6.528, 23.542], [9.793, 3.02, 23.543], [1.734, 6.525, 23.489], [5.579, 3.177, 19.856], [1.694, 4.719, 19.412], [3.1, 10.024, 22.015], [6.983, 10.026, 23.487], [5.688, 8.274, 23.117], [0.437, 4.77, 23.118], [4.211, 1.276, 21.732], [1.683, 8.275, 21.53], [0.436, 8.271, 23.117], [8.589, 6.881, 16.162], [7.519, 5.004, 18.102], [0.439, 1.271, 23.118], [8.351, 10.023, 22.015], [2.7, 3.053, 15.9], [3.356, 6.486, 15.804], [9.463, 1.272, 21.73], [6.207, 1.566, 19.136], [6.933, 8.271, 21.53], [9.462, 10.89, 17.353], [1.734, 10.023, 23.488], [3.09, 9.907, 19.966], [6.985, 6.526, 23.49], [0.636, 2.34, 18.735], [4.679, 4.979, 18.089], [6.058, 5.061, 19.43], [4.576, 1.239, 15.281], [1.833, 4.584, 17.46], [1.865, 8.381, 19.319], [3.625, 4.765, 16.469], [3.1, 6.527, 22.016], [5.686, 1.274, 23.118], [4.542, 10.024, 23.542], [6.981, 3.023, 23.487], [3.832, 10.342, 16.505], [0.888, 2.756, 16.675], [9.794, 6.521, 23.54], [1.683, 4.774, 21.532], [5.578, 7.166, 19.544], [8.35, 3.021, 22.016], [8.35, 6.522, 22.015], [4.54, 3.027, 23.544], [0.775, 10.235, 19.243], [2.829, 3.025, 19.912], [5.839, 9.939, 19.504], [9.461, 4.77, 21.732], [8.145, 2.31, 19.399], [3.1, 3.026, 22.015], [6.933, 1.273, 21.531], [7.729, 3.835, 15.187], [5.685, 4.775, 23.119], [0.474, 9.609, 16.87], [6.93, 4.775, 21.532], [10.359, 5.308, 19.245], [1.683, 1.276, 21.53], [9.461, 8.273, 21.728], [9.219, 6.465, 18.211], [0.235, 10.146, 14.98], [2.6, 6.509, 19.808], [9.617, 0.922, 19.178], [9.771, 3.872, 16.859], [4.212, 8.276, 21.729], [9.793, 10.021, 23.542], [2.411, 1.166, 19.158], [0.585, 7.774, 15.779], [3.399, 2.667, 13.98], [8.341, 9.87, 19.927], [1.871, 0.805, 17.036], [7.606, 8.234, 17.9], [5.425, 8.994, 16.677], [0.068, 7.975, 18.351], [6.453, 5.005, 14.383], [8.021, 9.992, 12.592], [6.734, 2.2, 17.147], [6.175, 2.168, 15.342], [6.817, 8.469, 19.567], [4.29, 1.031, 18.156], [8.129, 6.824, 19.909], [6.139, 6.67, 15.109], [7.565, 9.2, 15.057], [3.45, 9.066, 14.697], [7.209, 5.016, 12.796], [2.386, 4.409, 13.655], [5.078, 3.868, 14.977], [6.884, 8.032, 16.062], [9.281, 3.614, 14.097], [5.397, 10.05, 13.18], [9.799, 7.033, 14.656], [8.045, 3.534, 17.106], [2.265, 7.621, 14.988]]}, "run_times": ["melt and quench of 2 cells with the learned potential PET-MAD, 64 runs (167 atoms): 2,090 to 6,713 s each on 4 vCPUs (AMD EPYC, Intel Xeon).", "r²SCAN relaxation, 127 runs (167 atoms): 114 to 1,337 s each on 16 vCPUs (AMD EPYC, Intel Xeon).", "HSE06 single point, 4 runs (167 atoms): 432 to 1,443 s each on 16 vCPUs (AMD EPYC, Intel Xeon)."]}